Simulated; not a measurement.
{"formula": "HgMn4Cl8", "space_group": "C2/m", "property": "Bader charges", "method": {"name": "r²SCAN+U (U = 1.7 eV on Mn), with Bader's analysis of the density", "program": "our DFT code", "known_error": "In our tests on over 100 crystals, our DFT code's and VASP's mean charges of an element differed by 0.01 e in the median, and by about 0.3 e at most, in perchlorates, where our DFT code's match a calculation with all the electrons."}, "notes": ["A Bader charge is not an oxidation state: in a salt it's usually smaller, and in an alloy it also counts how the atoms share the space.", "Our own script averages the atoms' charges, and gives any maximum of the density on a bond between two like atoms of a non-metal or metalloid to those atoms.", "The values leave out spin–orbit coupling.", "The remaining notes are on the crystal's structure and ground state.", "In our tests on five chlorides and bromides, the gap in r²SCAN with a U was up to 1.5 eV too narrow.", "r²SCAN+U can choose the wrong magnetic order, or give one to a crystal that really has none."], "values": {"mean_charges_e": {"Hg": 0.03, "Mn": 1.46, "Cl": -0.74}, "mean_basin_volumes_Å3": {"Hg": 42.3, "Mn": 11.4, "Cl": 28.7}}, "structure": {"cell": {"a": 18.101, "b": 3.729, "c": 12.492, "beta": 131.19}, "sites": [["Hg", "2a", 0, 0, 0], ["Mn", "4i", 0.1473, 0, 0.4702], ["Mn", "4i", 0.3364, 0, 0.1744], ["Cl", "4i", 0.0398, 0, 0.7338], ["Cl", "4i", 0.2896, 0, 0.929], ["Cl", "4i", 0.3363, 0, 0.6518], ["Cl", "4i", 0.3631, 0, 0.4029]], "relaxed_in": "r²SCAN+U (U = 1.7 eV on Mn)", "starting_structure": "a calculated one from the Alexandria database"}, "ground_state": {"method": "r²SCAN+U", "program": "our DFT code", "energy_above_hull_meV_per_atom": 27, "magnetic_order": "ferrimagnetic"}, "notes_on_the_results": {"notes": ["The remaining notes are on the crystal's structure and ground state.", "Its opposed Mn moments are equal, as in an antiferromagnet, and it counts as ferrimagnetic only because no symmetry relates their sites."]}, "run_times": {"this_property": ["Our DFT code, r²SCAN+U single point with Bader charges (13 atoms, 160 k-points, spin-polarised): 51 s on 16 vCPUs (Intel Xeon)."]}}